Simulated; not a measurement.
{"formula": "C10H6O2S2", "space_group": "P2_1/c", "property": "orbital make-up of the electronic states", "method": {"name": "r²SCAN+rVV10, with Löwdin's projections of the states", "program": "our DFT code", "known_error": "In our tests on 61 crystals, our DFT code and VASP agreed within 0.05 eV on a centre and 1 point on a share nine times in ten, but another choice of orbitals often changes a share by 10 to 60% of itself, and typically moves a centre by 0.1 eV, or by 0.3 for an early metal's d and 0.7 for a metal's p."}, "notes": ["Our DFT code projects the states on free atoms' orbitals, made orthogonal by Löwdin's method, and our own script averages over energy, so counts and shares are approximate.", "A shell's centre is the mean energy of the middle 80% of its filled states, over all its element's atoms, and its marks are the means around their 10% and 90% points. Its count includes its share of the bonds, so a formally empty shell has one too.", "What a shell has below the lowest energy that is counted, as in the 2s bands of N, O and F, is left out, so its count can be short.", "Energies are from the valence-band top, and states are counted down to −12 eV. A shell may have gaps between its marks, so its centre is a mean and needn't be a level. Weight in a distant band can pull a mark far out, and the centre too.", "The shares of the highest filled and the lowest empty state are means over any states that are degenerate with them. Those within 0.3 eV can differ, since a flatter band nearby can outweigh that state.", "The rest of the states lies in shells that aren't named, such as most elements' outer s, or in no orbital, as between the atoms.", "The remaining notes are on the crystal's structure and ground state.", "In a crystal of molecules, the gap in r²SCAN+rVV10 was typically 35 to 45% narrower than by G₀W₀ in our tests."], "structure": {"cell": {"a": 7.229, "b": 4.679, "c": 13.182, "beta": 97.43}, "sites": [["C", "4e", 0.0796, 0.0452, 0.3485], ["C", "4e", 0.1271, 0.67, 0.9213], ["C", "4e", 0.2276, 0.1192, 0.2979], ["C", "4e", 0.312, 0.7458, 0.4275], ["C", "4e", 0.3955, 0.5315, 0.4985], ["H", "4e", 0.0562, 0.6458, 0.1662], ["H", "4e", 0.0307, 0.7356, 0.468], ["H", "4e", 0.2302, 0.2726, 0.2371], ["O", "4e", 0.3044, 0.0988, 0.0559], ["S", "4e", 0.4251, 0.5653, 0.8408]], "relaxed_in": "r²SCAN+rVV10", "starting_structure": "a measured one from the Crystallography Open Database"}, "values": {"filled_shells": {"C 2p": {"electrons_per_atom": 2.7, "centre_eV": -4.66, "lower_mark_eV": -9.2, "upper_mark_eV": -0.6}, "H 1s": {"electrons_per_atom": 0.7, "centre_eV": -6.04, "lower_mark_eV": -9.3, "upper_mark_eV": -3.6}, "O 2p": {"electrons_per_atom": 4.6, "centre_eV": -3.46, "lower_mark_eV": -6.5, "upper_mark_eV": -0.1}, "S 3p": {"electrons_per_atom": 3.7, "centre_eV": -3.19, "lower_mark_eV": -7.2, "upper_mark_eV": -0.8}}, "shares_within_0.3_eV_of_the_valence_band_top_percent": {"O 2p": 48, "C 2p": 45, "S 3p": 2, "the rest": 5}, "shares_within_0.3_eV_of_the_conduction_band_bottom_percent": {"C 2p": 60, "O 2p": 30, "S 3p": 7, "the rest": 3}, "shares_of_the_highest_filled_state_percent": {"C 2p": 75, "O 2p": 22, "S 3p": 1, "the rest": 2}, "shares_of_the_lowest_empty_state_percent": {"C 2p": 62, "O 2p": 33, "S 3p": 2, "the rest": 3}}, "ground_state": {"method": "r²SCAN+rVV10", "program": "our DFT code", "energy_above_hull_meV_per_atom": 273, "magnetic_order": "none"}, "notes_on_the_results": {"notes": ["The remaining notes are on the crystal's structure and ground state.", "Its volume ends 6% smaller than in the measured structure from which it began. The calculation leaves out thermal and zero-point expansion."]}, "run_times": {"this_property": ["Our DFT code, r²SCAN+rVV10 single point with density of states (40 atoms, 72 k-points, 480-point k-mesh for the density of states): 35 s on 16 vCPUs (AMD EPYC)."]}}